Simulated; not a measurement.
{"formula": "Cs2La2PaS6", "space_group": "C2/m", "property": "orbital make-up of the electronic states", "method": {"name": "r²SCAN+rVV10, with Löwdin's projections of the states", "program": "our DFT code", "known_error": "In our tests on 61 crystals, our DFT code and VASP agreed within 0.05 eV on a centre and 1 point on a share nine times in ten, but another choice of orbitals often changes a share by 10 to 60% of itself, and typically moves a centre by 0.1 eV, or by 0.3 for an early metal's d and 0.7 for a metal's p."}, "notes": ["Our DFT code projects the states on free atoms' orbitals, made orthogonal by Löwdin's method, and our own script averages over energy, so counts and shares are approximate.", "A shell's centre is the mean energy of the middle 80% of its filled states, over all its element's atoms, and its marks are the means around their 10% and 90% points. Its count includes its share of the bonds, so a formally empty shell has one too.", "Energies are from the valence-band top, and states are counted down to −12 eV, or −17 for Cs 5p, La 5d, Pa 6d and S 3p. A shell may have gaps between its marks, so its centre is a mean and needn't be a level. Weight in a distant band can pull a mark far out, and the centre too.", "In reality the 5f states of Pa are much changed by spin–orbit coupling and by correlation, which are left out, so their figures are only a rough guide.", "The shares of the highest filled and the lowest empty state are means over any states that are degenerate with them. Those within 0.3 eV can differ, since a flatter band nearby can outweigh that state.", "The rest of the states lies in shells that aren't named, such as most elements' outer s, or in no orbital, as between the atoms. Most metals' empty p shells aren't projected on, so their neighbours' counts and shares take in part of that weight.", "The empty d shell of Cs isn't projected on, so the other atoms' shares take in part of that weight.", "The d shells of La and Pa are wide enough to take in part of the neighbours' states, so their weight in the filled states can be too high.", "The f shell of La is empty in the free atom, so its count is mixed in from other states, and its weight in the filled states depends much on the projection.", "r²SCAN puts the empty f levels of La too low, so their share of the lowest empty states can be too high.", "These states are calculated without spin–orbit coupling, which would split Cs 5p.", "The remaining notes are on the crystal's structure and ground state.", "Few compounds of Pa have been made, so a missing competing phase is likelier than usual.", "A partly filled 5f shell has several states in r²SCAN, and a calculation can end in one that is up to 0.1 eV per atom above the lowest, with another gap and another ranking of the magnetic orders.", "r²SCAN puts the filled 5f levels of protactinium too high and the empty ones too low, so the real gap may be much wider than r²SCAN's.", "With spin–orbit coupling a gap in r²SCAN+rVV10 is usually too narrow, so it needn't be nearer the real one than the gap without.", "r²SCAN+rVV10 can choose the wrong magnetic order, or give one to a crystal that really has none."], "caution": "The crystal's structure or ground state is in some doubt; see the notes after the results.", "values": {"filled_shells": {"Cs 5p": {"electrons_per_atom": 6.0, "centre_eV": -9.71, "lower_mark_eV": -10.0, "upper_mark_eV": -9.5}, "La 5d": {"electrons_per_atom": 1.7, "centre_eV": null, "lower_mark_eV": null, "upper_mark_eV": -2.9}, "La 4f": {"electrons_per_atom": 0.2, "centre_eV": -2.82, "lower_mark_eV": -3.8, "upper_mark_eV": -2.4}, "Pa 6d": {"electrons_per_atom": 2.3, "centre_eV": null, "lower_mark_eV": null, "upper_mark_eV": -3.3}, "Pa 5f": {"electrons_per_atom": 1.8, "centre_eV": -1.28, "lower_mark_eV": -3.2, "upper_mark_eV": 0.0}, "S 3p": {"electrons_per_atom": 4.7, "centre_eV": -3.32, "lower_mark_eV": -4.3, "upper_mark_eV": -2.6}}, "shares_within_0.3_eV_of_the_valence_band_top_percent": {"Pa 5f": 95, "La 5d": 3, "S 3p": 1, "La 4f": 1, "the rest": 1}, "shares_within_0.3_eV_of_the_conduction_band_bottom_percent": {"Pa 5f": 44, "La 5d": 31, "S 3p": 6, "Pa 6d": 6, "La 4f": 4, "the rest": 9}, "shares_of_the_highest_filled_state_percent": {"Pa 5f": 99, "La 4f": 1}, "shares_of_the_lowest_empty_state_percent": {"La 5d": 50, "Pa 6d": 18, "S 3p": 11, "the rest": 21}, "other_spins_edge_below_the_valence_band_top_eV": 2.3, "other_spins_edge_above_the_conduction_band_bottom_eV": 0.07, "top_and_bottom_have_opposite_spins": false}, "structure": {"cell": {"a": 7.332, "b": 12.612, "c": 8.496, "beta": 106.94}, "sites": [["Cs", "4g", 0, 0.1702, 0], ["La", "4h", 0, 0.3343, 0.5], ["Pa", "2c", 0, 0, 0.5], ["S", "4i", 0.2532, 0, 0.3178], ["S", "8j", 0.2196, 0.16, 0.6816]], "relaxed_in": "r²SCAN+rVV10", "starting_structure": "a calculated one from the Alexandria database"}, "ground_state": {"method": "r²SCAN+rVV10", "program": "our DFT code", "energy_above_hull_meV_per_atom": 32, "magnetic_order": "ferromagnetic", "kind_of_order_is_decided_in_this_method": false}, "notes_on_the_results": {"notes": ["Part of La 5d lies far down, among the s bands, which pull its lower mark down to −12.8 eV, and can pull its centre too, which comes out at −4.57 eV, so neither is given as a value.", "Part of Pa 6d lies far down, among the s bands, which pull its lower mark down to −13.1 eV, and can pull its centre too, which comes out at −5.31 eV, so neither is given as a value.", "The highest energy at which Cs 5p holds most of the states is −9.46 eV, and the next band begins 4.70 eV above that.", "The remaining notes are on the crystal's structure and ground state.", "The ground state's moments on protactinium are the spins alone, without the orbital moments that spin–orbit coupling brings. The real moments on protactinium, and their order, may be quite different, or they may vanish.", "The magnetic order is undecided, since the lowest states are too close to rank with confidence."]}, "run_times": {"this_property": ["Our DFT code, r²SCAN+rVV10 single point with density of states (11 atoms, 100 k-points, 567-point k-mesh for the density of states, spin-polarised): 82 s on 16 vCPUs (Intel Xeon)."]}}